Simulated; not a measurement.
{"formula": "LaTiSn", "space_group": "P4/nmm", "property": "relaxed structure and formation energy", "method": {"name": "r²SCAN", "program": "dft", "known_error": "On alloys and other crystals with few anions or none in our tests, it missed measured formation enthalpies by 0.05 eV per atom and volumes by 1.5% on average. Its competing phases and elements may have used any of our builds. Put on one zero, their energies agreed within 0.13 meV per atom in nine of ten, but about one magnetic run in fifty ended in another state."}, "notes": ["A learned potential took the relaxation's first steps, and DFT finished it. No distortion of lower symmetry was looked for, except any that an order of spins or orbitals brings, so the crystal may be unstable against one.", "The values with spin–orbit coupling rest on a further run, with no atom moved and the spins started along c. All the others leave it out.", "The hull is built from a list of measured and predicted phases of these elements, in the same method. Most of those were relaxed by a learned potential and then loosely by DFT, which in a few left the potential's cell as it was.", "In our tests the cohesive energies of 22 transition metals missed by 0.4 eV per atom on average, and a compound carries its elements' errors in proportion.", "The states at the Fermi level are averaged over about 0.1 eV.", "Our list of phases has no other structure of this formula, so none was compared.", "r²SCAN puts grey tin, the reference for Sn, about 0.1 eV per atom too far below white tin, the metal (against the real difference in Mehl et al., arXiv:2010.07168). So a metal's formation energy can be about 0.1 eV too high for each Sn atom, as our fit to measured intermetallics also finds, with a wide scatter. That changes its energy above the hull only where elemental Sn is a competing phase.", "r²SCAN can give a metal moments that are too large, or that the real one lacks, and can choose the wrong order."], "caution": "Some of these results are doubtful; see the notes after them.", "structure": {"origin_choice": 2, "cell": {"a": 4.38, "c": 8.525}, "sites": [["La", "2c", 0.25, 0.25, 0.3519], ["Ti", "2a", 0.75, 0.25, 0], ["Sn", "2c", 0.25, 0.25, 0.7755]], "relaxed_in": "r²SCAN", "before_relaxation": {"source": "a calculated one from the Alexandria database", "space_group": "P4/nmm", "origin_choice": 2, "cell": {"a": 4.387, "c": 8.411}, "sites": [["La", "2c", 0.25, 0.25, 0.3468], ["Ti", "2a", 0.75, 0.25, 0], ["Sn", "2c", 0.25, 0.25, 0.7731]]}}, "values": {"formation_energy_eV_per_atom": -0.586, "energy_above_hull_meV_per_atom": 71, "cohesive_energy_eV_per_atom": 4.54, "band_gap_eV": 0.0, "states_at_fermi_level_per_eV_per_atom": 0.61, "unenhanced_sommerfeld_coefficient_mJ_per_K2_per_mol_of_atoms": 1.45, "density_g_per_cm3": 6.2, "volume_Å3_per_atom": 27.26, "magnetic_order": "ferrimagnetic", "kind_of_order_is_decided_in_this_method": true, "net_moment_μB_per_formula_unit": 0.36, "formation_energy_with_spin_orbit_eV_per_atom": -0.589, "band_gap_with_spin_orbit_eV": 0.0, "states_at_fermi_level_with_spin_orbit_per_eV_per_atom": 0.61, "dimensions_of_bonding": 3, "is_polar": false, "nearest_neighbours_Å": {"Ti–Sn": 2.91, "La–Sn": 3.28}, "neighbours": {"La": "5 Sn (4 at 3.28 and 1 at 3.61 Å), 4 Ti at 3.71 Å and 4 La at 4.00 Å", "Ti": "4 Sn at 2.91 Å, 4 Ti at 3.10 Å and 4 La at 3.71 Å", "Sn": "4 Ti at 2.91 Å and 5 La (4 at 3.28 and 1 at 3.61 Å)"}, "lowest_mixture_of_other_formulas": [{"formula": "La4Sn3", "space_group": "I-43d", "share_of_atoms": 0.583, "formation_energy_eV_per_atom": -0.931, "structure_is_by_analogy": true}, {"formula": "Ti3Sn", "space_group": "Pm-3n", "share_of_atoms": 0.333, "formation_energy_eV_per_atom": -0.344, "structure_is_by_analogy": true}, {"formula": "Ti", "share_of_atoms": 0.083}], "energy_above_that_mixture_meV_per_atom": 71}, "notes_on_the_results": {"notes": ["The formation energy is relative to double hcp La, ω-Ti (lower in r²SCAN than its usual form) and grey Sn.", "In its magnetic order, a distortion shifts atoms by up to 0.01 Å, which is averaged out in the structure that is given."]}, "run_times": {"relaxation_and_ground_state": ["The learned potential PET-MAD, first guess at the structure, which DFT may not use (6 atoms): 13 s on 4 vCPUs (AMD EPYC).", "r²SCAN single point, 12 runs: from 12 s (6 atoms, 75 k-points, spin-polarised) to 49 s (6 atoms, 512 k-points, spin-polarised) on 4 vCPUs (Intel Xeon), summing to 5.6 min.", "r²SCAN single point, 6 runs (spin-polarised): from 21 s (12 atoms, 128 k-points, light settings) to 79 s (24 atoms, 128 k-points) on 16 vCPUs (Intel Xeon), summing to 3.4 min.", "r²SCAN relaxation, 4 runs (spin-polarised): from 12 s (6 atoms, 216 k-points, 6 steps) to 2.1 min (24 atoms, 128 k-points, 5 steps) on 16 vCPUs (Intel Xeon), summing to 4.0 min.", "r²SCAN relaxation (6 atoms, 216 k-points, spin-polarised, 5 steps): 84 s on 16 vCPUs (Intel Xeon).", "r²SCAN single point with band energies (24 atoms, 128 k-points, bands at 69 k-points, spin-polarised): 2.5 min on 16 vCPUs (Intel Xeon).", "r²SCAN single point with density of states (24 atoms, 49 k-points, 392-point k-mesh for the density of states, spin-polarised): 62 s on 16 vCPUs (Intel Xeon).", "r²SCAN+SOC single point with density of states (24 atoms, 49 k-points, 392-point k-mesh for the density of states): 5.8 min on 16 vCPUs (Intel Xeon).", "Together these used 5.2 vCPU-hours."]}}